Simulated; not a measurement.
{"formula": "CsMnPO3F3", "space_group": "P2_1", "property": "relaxed structure and formation energy", "method": {"name": "r²SCAN+U (U = 1.7 eV on Mn)", "program": "dft", "known_error": "On oxides and halides with a U in our tests, it missed measured formation enthalpies by 0.03 eV per atom and volumes by 1% on average. Its competing phases and elements may have used any of our builds. Put on one zero, their energies agreed within 0.13 meV per atom in nine of ten, but about one magnetic run in fifty ended in another state."}, "notes": ["The hull is built from a list of measured and predicted phases of these elements, in the same method. Most of those were relaxed by a learned potential and then loosely by DFT, which in a few left the potential's cell as it was.", "The energies of the metals with a U, and of O₂, F₂ and Cl₂, each have a shift that is fitted to measured formation enthalpies.", "In our tests on fluorides of Cr and Co, the method favoured the metal's higher valence by about 0.2 eV per metal atom, which bears on the energy above the hull.", "A label such as Cs1 counts that element's sites, in the structure's order.", "The formation energy is relative to bcc Cs, Mn's fitted energy, black P (measured enthalpies usually start from red P or else from white P, which lies higher), O₂'s fitted energy and F₂'s fitted energy.", "In our tests on oxides, the gap in r²SCAN with a U missed measured ones by 0.5 eV on average, and was about as often too wide as too narrow.", "r²SCAN+U can choose the wrong magnetic order, or give one to a crystal that really has none."], "caution": "Some of these results are doubtful; see the notes after them.", "structure": {"cell": {"a": 7.595, "b": 9.949, "c": 7.667, "beta": 100.17}, "sites": [["Cs", "2a", 0.2345, 0, 0.2896], ["Cs", "2a", 0.2576, 0.2478, 0.7848], ["Mn", "2a", 0.0228, 0.8708, 0.7655], ["Mn", "2a", 0.2624, 0.6295, 0.4646], ["P", "2a", 0.1641, 0.632, 0.0518], ["P", "2a", 0.3959, 0.3523, 0.3598], ["O", "2a", 0.0394, 0.7115, 0.9119], ["O", "2a", 0.114, 0.4861, 0.0507], ["O", "2a", 0.1784, 0.7034, 0.2308], ["O", "2a", 0.2045, 0.3045, 0.357], ["O", "2a", 0.4156, 0.5046, 0.3656], ["O", "2a", 0.4782, 0.7773, 0.5017], ["F", "2a", 0.0036, 0.5151, 0.3972], ["F", "2a", 0.1259, 0.7594, 0.5583], ["F", "2a", 0.2337, 0.9386, 0.8778], ["F", "2a", 0.3176, 0.5404, 0.6736], ["F", "2a", 0.3559, 0.6426, 0.0067], ["F", "2a", 0.4404, 0.3103, 0.1759]], "relaxed_in": "r²SCAN+U (U = 1.7 eV on Mn)", "before_relaxation": {"source": "a measured one from the Crystallography Open Database", "space_group": "P2_1", "cell": {"a": 7.574, "b": 9.985, "c": 7.598, "beta": 100.72}, "sites": [["Cs", "2a", 0.2245, 0, 0.2876], ["Cs", "2a", 0.263, 0.2407, 0.7759], ["Mn", "2a", 0.0094, 0.8676, 0.7662], ["Mn", "2a", 0.265, 0.6311, 0.4727], ["P", "2a", 0.1582, 0.6356, 0.0577], ["P", "2a", 0.4089, 0.3572, 0.3524], ["O", "2a", 0.0253, 0.7193, 0.9248], ["O", "2a", 0.0967, 0.4915, 0.0531], ["O", "2a", 0.1744, 0.7005, 0.2406], ["O", "2a", 0.2177, 0.3039, 0.3465], ["O", "2a", 0.4214, 0.5102, 0.3791], ["O", "2a", 0.4666, 0.7842, 0.5028], ["F", "2a", 0.0144, 0.5055, 0.4058], ["F", "2a", 0.1161, 0.7466, 0.5686], ["F", "2a", 0.2392, 0.9302, 0.8646], ["F", "2a", 0.3365, 0.5488, 0.6957], ["F", "2a", 0.3506, 0.6452, 0.0086], ["F", "2a", 0.4527, 0.327, 0.162]]}}, "values": {"formation_energy_eV_per_atom": -2.713, "energy_above_hull_meV_per_atom": 0, "band_gap_eV": 2.2, "gap_is_direct": true, "least_direct_gap_eV": 2.2, "density_g_per_cm3": 3.77, "volume_Å3_per_atom": 15.84, "magnetic_order": "antiferromagnetic", "kind_of_order_is_decided_in_this_method": false, "net_moment_μB_per_formula_unit": 0.0, "dimensions_of_bonding": 3, "is_polar": true, "nearest_neighbours_Å": {"P–O": 1.5, "P–F": 1.56, "Mn–F": 1.81, "Cs–O": 3.0, "Cs–F": 3.09}, "neighbours": {"Cs1": "6 O at 3.00 to 3.40 Å and 5 F at 3.21 to 3.64 Å [1 more O at 3.70 Å]", "Cs2": "6 F at 3.09 to 3.56 Å and 6 O at 3.24 to 3.79 Å [1 more O at 4.19 Å]", "Mn1 and Mn2": "3 F (2 at 1.81 to 1.89 and 1 at 2.19 to 2.25 Å) and 3 O (2 at 1.93 to 1.95 and 1 at 2.18 to 2.21 Å) [MnF₃O₃ octahedron, uneven bonds, angles 81 to 99°]", "P1 and P2": "3 O at 1.50 to 1.53 Å and 1 F at 1.56 Å", "O1, O3 and O4": "1 P at 1.52 to 1.53 Å, 1 Mn at 1.93 to 1.94 Å (P–O–Mn 128 to 144°) and 2 Cs at 3.00 to 3.53 Å", "O2 and O6": "1 P at 1.50 Å, 1 Mn at 2.18 to 2.21 Å (P–O–Mn 130 to 143°) and 2 Cs at 3.15 to 3.43 Å", "O5": "1 P at 1.52 Å, 1 Mn at 1.95 Å (P–O–Mn 126°) and 2 Cs at 3.40 and 3.79 Å", "F1": "2 Mn at 1.89 and 2.25 Å (121° apart) and 2 Cs at 3.20 and 3.25 Å", "F2": "2 Mn at 1.88 and 2.19 Å (157° apart) and 2 Cs at 3.35 and 3.56 Å", "F3 and F4": "1 Mn at 1.81 Å and 2 Cs at 3.09 to 3.39 Å", "F5": "1 P at 1.56 Å and 1 Cs at 3.26 Å", "F6": "1 P at 1.56 Å and 2 Cs at 3.14 and 3.64 Å"}, "shortest_distances_of_other_pairs_Å": {"Mn–Mn": 3.62, "Cs–P": 3.72, "Cs–Mn": 3.92}, "lowest_mixture_of_other_formulas": [{"formula": "CsMnF4", "space_group": "P4/n", "share_of_atoms": 0.4, "formation_energy_eV_per_atom": -2.977, "structure_is_from": "the Materials Project"}, {"formula": "CsMn2P5O16", "space_group": "Pc", "share_of_atoms": 0.4, "formation_energy_eV_per_atom": -2.407, "structure_is_by_analogy": true}, {"formula": "Cs2MnP4O12", "space_group": "P2_1/c", "share_of_atoms": 0.106, "formation_energy_eV_per_atom": -2.5, "structure_is_from": "the Materials Project"}, {"formula": "Cs2MnF6", "space_group": "Fm-3m", "share_of_atoms": 0.05, "formation_energy_eV_per_atom": -2.954, "structure_is_from": "the Materials Project"}, {"formula": "CsPF6", "space_group": "R-3m", "share_of_atoms": 0.044, "formation_energy_eV_per_atom": -3.056, "structure_is_from": "the Materials Project"}], "energy_above_that_mixture_meV_per_atom": -12}, "measured": ["Measured at 100 K: a = 7.574 Å, b = 9.985 Å, c = 7.598 Å and β = 100.72° (Armstrong et al., Dalton Transactions, 2012; COD 7022086). The relaxed volume is 1.0% larger. In the measured cell, the relaxed fractional coordinates put every atom within 0.22 Å of its measured place.", "Measured: volume 15.68 Å³/atom (100 K, diffraction)."], "notes_on_the_results": {"notes": ["DFT reaches this structure both by itself and after a learned potential has taken the relaxation's first steps. No distortion of lower symmetry was looked for, except any that an order of spins or orbitals brings, so the crystal may be unstable against one.", "Through its 3 O and 3 F, each Mn shares corners with 2 Mn (Mn–F–Mn 121 to 157°) and 3 P. Through its 3 O and 1 F, each P shares corners with 3 Mn. That count leaves out Cs.", "Another structure of this formula, in space group C222_1, lies 7 meV per atom above the crystal.", "The relaxed crystal is itself among the listed phases, and the Materials Project or the COD lists a sample in its space group.", "The magnetic order is undecided, since the lowest states are too close to rank with confidence.", "The gap depends on the order: in r²SCAN+U and on the same k-points, another state, with a net moment of 4.0 μB per formula unit, has a gap that is 0.22 eV narrower.", "Occupations of the d shells' natural orbitals, out of 1 for each spin, with U = 1.7 eV on Mn: Mn1, majority 1.00, 0.99 × 2, 0.98, 0.38 and minority 0.23, 0.12, 0.08, 0.06 × 2; Mn2, majority 1.00 × 2, 0.99, 0.98, 0.40 and minority 0.22, 0.11, 0.08, 0.07, 0.05.", "The electrons with a U may settle in several states, and this is the lowest that a search found in this cell.", "The band gap is direct, at the zone-boundary point k = (0, 0, 0.5). The valence bands are as high at the zone-boundary point k = (0, 0.5, 0), to within 0.01 eV. Here k is in the reciprocal axes of the conventional cell."]}, "run_times": {"relaxation_and_ground_state": ["The learned potential PET-OMat, first guess at the structure, which DFT may not use (36 atoms): 27 s on 4 vCPUs (AMD EPYC).", "r²SCAN+U single point, 28 runs (spin-polarised): from 11 s (36 atoms, 8 k-points, light settings) to 76 s (36 atoms, 72 k-points) on 16 vCPUs (AMD EPYC), summing to 12 min.", "r²SCAN+U search for the lowest filling of the orbitals, 3 runs (36 atoms, spin-polarised, light settings): from 53 s to 2.7 min (both of those: 6 k-points) on 4 vCPUs (AMD EPYC), summing to 5.5 min.", "r²SCAN+U relaxation, 2 runs (36 atoms, spin-polarised): 41 s (12 k-points, 7 steps) and 54 s (16 k-points, 9 steps) on 16 vCPUs (AMD EPYC).", "r²SCAN+U single point with band energies, 3 runs (36 atoms, 72 k-points, spin-polarised): from 89 s (bands at 15 k-points) to 2.9 min (bands at 91 k-points) on 16 vCPUs (AMD EPYC), summing to 6.4 min.", "Together these used 5.7 vCPU-hours."]}}